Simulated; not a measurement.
{"film": "amorphous In–Zn oxide (In:Zn = 1:2)", "defect": "two H in an oxygen vacancy", "method": "Plane-wave PAW DFT in VASP 6.6.1, with the potentials In_d, Ga_d_GW, Zn, O and H, at 450 eV, in a periodic amorphous cell of about 72 metal atoms, made self-consistent at the one k-point (¼, ¼, ¼). Each run begins with a rough one in PBEsol, which in a charged cell gives a BRMIX warning, as it starts from neutral atoms. Every run is a single point at a structure that r²SCAN relaxed in our DFT code, in a cell that a learned potential had quenched. A defect's structure is a minimum from a search about one site. It needn't be the lowest there, nor its charge the stable one. The cell has one defect for about 100 O, and a uniform background cancels any charge. Its O are matched to the perfect film's by the least movement, which also names any vacant site, and a distance from the defect is from the nearest of that site and its H. r²SCAN and LAK are meta-GGAs, and HSE06 is a screened hybrid. A shift is a core electron's binding energy, as XPS sees it, less its element's mean in the perfect cell. An initial-state shift has no hole, and is that of the depth of r²SCAN's 1s level, for the metals too. A shift with the hole comes from the cost in total energy of taking an electron from one atom's O 1s, In 3d, Ga 2p or Zn 2p shell and out of the cell, while the valence electrons relax, without spin, and the atoms and the other core electrons are held. That cost less the 1s level's depth is set against its mean over eight O, or two atoms of that metal, drawn at random from the perfect cell, and the difference is added to the initial-state shift. A defect's cell is aligned with the perfect one on the levels of the half of the atoms that lie furthest from the defect. The atoms described are any hydroxyl's O, the nearest metal to any H on metal and, where electrons are trapped, the nearby metal or pair of metals whose spheres gain most s electrons in r²SCAN. Beside an H, those must also match the metals that hold the electrons in our DFT code. If that leaves no O or no metal, the most changed one is added, which is that within 4 Å whose 1s level the defect moves most, up or down. In, Ga and Zn count as bonded to O within 2.65, 2.35 and 2.5 Å, and to H within 2.45, 2.2 and 2.25, and H to O within 1.3.", "film's_making": "The film is modelled by 7 cubic, periodic and stoichiometric cells of 156 atoms, with no surface and no hydrogen of their own. A learned potential cooled each from a melt, at 10 K/ps from 1,900 to 700 K, at no pressure. 1 more of this film's cells was dropped for beginning to crystallise. r²SCAN relaxed the cells to zero pressure, though a cube keeps a shear stress of about 1 GPa, and aged them: it put a vacancy (neutral, and +2) or a proton at each O, or a hydride beside each metal atom, relaxed, undid that and relaxed again, and kept any form that was over 0.04 eV lower with no O–O or metal–metal bond. A wider search can still find lower ones. A sputtered or ALD film isn't made so, and its structure may differ.", "known_errors": "An initial-state shift can have the wrong sign beside a defect: in our first 450 or so defects, r²SCAN's hole added 0.4 to 1.0 eV at a hydroxyl, and took 0.3 to 1.0 eV from a metal with trapped electrons, 0.2 ± 0.1 from a hydride's metal and 0.1 ± 0.2 from an O beside a vacancy. Beside a charged defect that was alone, with no free carriers, the shifts would be roughly 0.2 eV higher for each positive charge and lower for each negative one, which can be 100% of them, and that isn't added. The few drawn atoms leave the zero of the shifts with a hole unsure by about 0.04 eV, or 8% of a shift of 0.5 eV. In five defects' cells, a cutoff of 600 eV or four k-points moved r²SCAN's shifts by at most 0.01 eV, or 2% of their mean size. Between gases, such shifts were within about 5% of those of PySCF with all electrons, though each metal had only two or three gases. No larger cell was tried, and no second code has repeated a film.", "lab_check": "Against hydroxyls' measured O 1s shifts in eight crystalline hydroxides and oxyhydroxides, r²SCAN's were 14% (0.16 eV) off on average, mostly too small, which passes our bar of 25%. LAK's and HSE06's were 12% off. In amorphous InGaZnO₄, ZnGa₂O₄ and ZnAl₂O₄, seven separations of O 1s from a metal's line, less the same in that metal's own oxide, were 92% (0.23 eV) off in r²SCAN, which misses that bar, though the sources themselves scatter by 0.1 to 0.3 eV. The shifts of metal–metal bonds in GaSe and InSe had the right sign and were 33% too small, but are too few for a test. No shift at a vacancy or a hydride was checked.", "series": "XPS shifts: pairs of H in oxygen vacancies in amorphous In–Zn oxide (In:Zn = 1:2)", "cell": {"name": "cell 7, site 140", "atoms_with_no_defect": "In24 Zn48 O84", "side_Å": 12.44, "film's_density_g/cm³": 6.17}, "charge": "0", "hydrogen_is": "two H on metals", "metals_about_the_vacant_site_in_the_perfect_film": "InZn3", "atoms_within_4_Å_of_the_defect_or_described_below,_by_their_numbers_in_this_cell,_xyz_in_Å": "the vacant site: 0.76 0.50 -1.97; H 155: 0.00 0.00 0.00; H 156: 0.66 0.72 -2.31; Zn 58: 1.91 1.09 -3.48; In 6: 0.35 -0.91 1.51; Zn 44: -0.08 2.13 -1.46; In 21: -0.92 -0.65 -2.47; Zn 66: 3.09 0.47 -0.69; O 112: -1.85 1.46 -1.76; O 77: 3.10 1.84 -2.08; O 124: 2.53 -0.47 0.85; O 120: 0.51 -2.20 -1.91; O 73: -1.32 -2.16 1.00; O 97: -1.15 0.40 -4.37; O 96: 2.34 -0.79 -4.02; O 132: 0.95 2.70 0.06; Zn 28: 2.42 -1.82 -2.34; O 101: -0.75 0.15 2.96; O 134: 1.34 2.35 -4.81; Zn 60: -2.53 1.85 0.12; O 104: 0.55 3.85 -2.26; Zn 33: -0.29 -3.26 -0.35; O 75: -3.16 0.22 0.90; Zn 49: -3.01 -1.59 0.17; Zn 43: -2.36 2.00 -3.64; O 126: -2.72 -1.50 -1.74; In 2: 2.42 3.67 -1.26; O 99: 4.19 -0.63 -1.96; Zn 71: -0.04 1.32 -5.80; O 129: -1.75 2.80 1.63; Zn 59: 2.22 2.51 1.62; Zn 39: 0.37 3.93 -4.20; O 117: 1.16 -3.41 1.12; Zn 24: 2.79 -2.47 0.66; Zn 55: -0.58 2.04 3.29; Zn 56: -2.76 -0.02 2.82; O 152: 1.17 -1.89 3.33", "about_this_form": ["The perfect film here is a lower form of the cell, to which the search for this defect led, though the drawn atoms are the first form's."], "atoms": [{"line": "O 1s of atom 77", "is": "the most changed O within 4 Å", "neighbours_(and_how_many_O_each_metal_has)": "Zn at 1.95 Å (4 O), Zn at 1.99 Å (3 O), In at 2.11 Å (5 O), In at 2.34 Å (6 O)", "from_the_defect_Å": 2.7, "in_the_perfect_film": "Zn at 2.00 Å (4 O), Zn at 2.06 Å (4 O), In at 2.08 Å (5 O), In at 2.24 Å (6 O)", "moved_from_there_Å": 0.07, "initial-state_shift_in_r²SCAN_eV": 0.63, "of_which_the_change_from_the_perfect_film_eV": 0.53, "shift_with_the_hole_eV": {"r²SCAN": 0.61, "LAK": 0.64, "HSE06": 0.64}}, {"line": "In 3d of atom 6", "is": "the nearest metal to an H on metal", "neighbours": "O at 2.11, 2.15, 2.21 and 2.32 Å; H at 1.80 Å; nearest metal Zn at 3.01 Å", "from_the_defect_Å": 1.8, "in_the_perfect_film": "O at 2.08, 2.09, 2.11, 2.12 and 2.37 Å; nearest metal Zn at 2.91 Å", "moved_from_there_Å": 0.4, "initial-state_shift_in_r²SCAN_eV": 0.28, "of_which_the_change_from_the_perfect_film_eV": -0.21, "shift_with_the_hole_eV": {"r²SCAN": 0.2, "LAK": 0.15, "HSE06": 0.16}}, {"line": "Zn 2p of atom 58", "is": "the nearest metal to an H on metal", "neighbours": "O at 1.92, 1.99 and 2.00 Å; H at 1.75 Å; nearest metal Zn at 3.02 Å", "from_the_defect_Å": 1.75, "in_the_perfect_film": "O at 1.92, 2.00, 2.02 and 2.03 Å; nearest metal Zn at 2.80 Å", "moved_from_there_Å": 0.05, "initial-state_shift_in_r²SCAN_eV": 0.95, "of_which_the_change_from_the_perfect_film_eV": 0.65, "shift_with_the_hole_eV": {"r²SCAN": 0.72, "LAK": 0.74, "HSE06": 0.76}}], "other_atoms_within_4_Å": {"columns": "the atom (and its neighbours), its distance from the defect in Å, its initial-state shift in r²SCAN, and the change in that from the perfect film, in eV", "rows": ["Zn 44 (3 O and 1 H, was 4 O) 1.80 0.91 0.67", "In 21 (5 O and 1 H, was 6 O) 2.10 0.76 0.39", "Zn 66 (4 O) 2.66 1.17 0.68", "O 112 (InZn3) 2.67 0.53 0.25", "O 124 (In2Zn2) 2.71 0.60 -0.24", "O 120 (InZn3) 2.71 0.38 0.30", "O 73 (InZn3) 2.72 -0.38 -0.50", "O 97 (In2Zn2) 2.77 0.20 0.07", "O 96 (InZn3) 2.83 0.77 0.06", "O 132 (In2Zn2) 2.86 0.24 0.09", "Zn 28 (4 O) 2.88 0.66 0.28", "O 101 (InZn3) 3.06 0.12 -0.30", "O 134 (Zn4) 3.06 0.42 0.04", "Zn 60 (4 O) 3.13 -0.01 0.12", "O 104 (In2Zn2) 3.13 0.31 0.01", "Zn 33 (4 O, was 5 O) 3.29 0.06 -0.02", "O 75 (InZn3) 3.30 -0.44 -0.07", "Zn 49 (4 O) 3.41 -0.33 -0.16", "Zn 43 (4 O) 3.54 0.56 0.01", "O 126 (In2Zn2) 3.56 0.07 -0.06", "In 2 (5 O) 3.59 0.23 0.15", "O 99 (In2Zn3, was In2Zn2) 3.61 0.00 0.46", "Zn 71 (4 O) 3.61 0.05 0.02", "O 129 (InZn3) 3.68 -0.07 -0.01", "Zn 59 (4 O) 3.72 0.03 0.07", "Zn 39 (4 O) 3.74 0.04 0.01", "O 117 (Zn4, was InZn4) 3.77 0.29 -0.21", "Zn 24 (4 O) 3.78 0.51 -0.04", "Zn 55 (4 O) 3.91 0.04 -0.05", "Zn 56 (5 O) 3.94 -0.47 -0.12", "O 152 (InZn3) 4.00 -0.08 -0.04"]}, "initial-state_shifts_in_r²SCAN_of_the_cell's_83_O": {"mean_change_from_the_perfect_film_of_the_17_within_4_Å_eV": 0.02, "greatest_eV": {"here": 0.77, "at_the_same_sites_in_the_perfect_film": 0.84}, "number_over_+0.8_eV": {"here": 0, "at_the_same_sites_in_the_perfect_film": 1}}, "mean_seconds_for_one_hole_on_16_vCPUs,_with_the_last_two_starting_from_r²SCAN's_orbitals": {"the start in PBEsol": 214, "r²SCAN": 343, "LAK": 474, "HSE06": 1902}, "run_times": ["r²SCAN ground state, with core levels and field gradients, in VASP, 2 runs (156 to 157 atoms): 415 to 635 s each on 16 vCPUs (AMD EPYC).", "single points with a core hole in r²SCAN, then LAK, then HSE06, in VASP, 3 runs (157 atoms): 2,450 to 3,773 s each on 16 vCPUs (AMD EPYC, Intel Xeon).", "LAK ground state, with core levels and field gradients, in VASP (157 atoms): 803 s on 16 vCPUs (AMD EPYC).", "HSE06 ground state, with core levels and field gradients, in VASP (157 atoms): 2,808 s on 16 vCPUs (AMD EPYC)."]}